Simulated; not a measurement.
{"formula": "KNaPtP2", "space_group": "Cmcm", "property": "band gap under pressure", "method": {"name": "r²SCAN, from cells of slightly less and more volume with the shape and atoms relaxed, at 0 K", "program": "dft", "known_error": "In our tests of r²SCAN on nine mostly stiff crystals without moments, the gap's dE/d ln V was on average 1.0 eV from the measured one and its dE/dP 7 meV per GPa, though a soft crystal's error per GPa can be many times that."}, "notes": ["The slopes leave out spin–orbit coupling, which can change them."], "caution": "The crystal's structure or ground state is in some doubt; see the notes after the results.", "structure": {"cell": {"a": 6.27, "b": 12.227, "c": 5.991}, "sites": [["K", "4c", 0, 0.4039, 0.25], ["Na", "4c", 0, 0.7918, 0.25], ["Pt", "4a", 0, 0, 0], ["P", "8g", 0.174, 0.1248, 0.25]], "relaxed_in": "r²SCAN", "starting_structure": "a calculated one, made by putting other elements into a structure from the Materials Project or the Crystallography Open Database and relaxing it with the learned potential PET-OMat"}, "values": {"gap_slope_with_pressure_meV_per_GPa": -242, "gap_slope_with_log_volume_eV": 7.42, "least_direct_gap_slope_with_log_volume_eV": 5.12, "hydrostatic_bulk_modulus_GPa": 30.7}, "ground_state": {"method": "r²SCAN", "program": "dft", "energy_above_hull_meV_per_atom": 44, "band_gap_eV": 0.43, "band_gap_with_spin_orbit_eV": 0.39, "magnetic_order": "none"}, "notes_on_the_results": {"notes": ["With 2% less and more volume (steps of 0.02 in ln V), and the shape and atoms relaxed, the pressure changes by +0.65 and −0.57 GPa, which is a bulk modulus of 30.7 GPa. Each 1% of volume changes a by 0.42%, b by −0.01% and c by 0.59%.", "The r²SCAN gap changes by −148 meV when squeezed and by +149 meV when stretched, so dE/d ln V is 7.42 eV and dE/dP is −241.7 meV per GPa.", "The least direct gap changes by −98 meV when squeezed and by +107 meV when stretched, so its dE/d ln V is 5.12 eV and its dE/dP is −167.0 meV per GPa.", "The remaining notes are on the crystal's structure and ground state.", "In r²SCAN, a gap as narrow as this crystal's is often half the real one, or less."]}, "run_times": {"this_property": ["r²SCAN relaxation in a fixed cell, 8 runs (10 atoms, 200 k-points): from 3 s (1 step) to 20 s (4 steps) on 16 vCPUs, summing to 84 s.", "r²SCAN single point with band energies, 3 runs (10 atoms, 96 k-points, bands at 35 k-points): 13 to 23 s each on 4 vCPUs (Intel Xeon), summing to 59 s.", "Together these used 26 vCPU-minutes."]}}